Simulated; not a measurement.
{"formula": "Ag3Mo3O9(AsO4)", "space_group": "P-1", "property": "band gap", "method": {"name": "HSE06, without phonons or spin–orbit coupling, but for the values that name the coupling", "program": "dft", "known_error": "In our tests on 25 oxides of early transition metals to which it gave 2 to 4 eV, HSE06 missed the measured gap, mostly an edge of absorption, by 0.4 eV on average, and was usually too wide."}, "notes": ["HSE06's band edges were sought on its k-mesh, at points where the ground state's bands lie at or near their edges, and where its own levels pointed to a narrower gap. So a place that symmetry doesn't fix is usually taken from those bands, and is only rough.", "Coordinates of k are in the reciprocal axes of the conventional cell."], "values": {"band_gap_eV": 2.81, "gap_type": "indirect, but nearly direct", "valence_top_at": "near k = (0.37, 0.03, 0.31)", "conduction_bottom_at": "zone-boundary point k = (0.5, −0.5, 0)", "least_direct_gap_eV": 2.84, "least_direct_gap_at": "near k = (−0.52, 0.09, 0.3)", "band_gap_with_spin_orbit_eV": 2.78}, "structure": {"cell": {"a": 8.052, "b": 8.166, "c": 9.668, "alpha": 113.57, "beta": 98.67, "gamma": 105.25}, "sites": [["Ag", "2i", 0.0814, 0.3447, 0.0586], ["Ag", "2i", 0.2598, 0.536, 0.5529], ["Ag", "2i", 0.3859, 0.6469, 0.9222], ["Mo", "2i", 0.1164, 0.9492, 0.7386], ["Mo", "2i", 0.3037, 0.0839, 0.2509], ["Mo", "2i", 0.4824, 0.2133, 0.6412], ["As", "2i", 0.0612, 0.7229, 0.3383], ["O", "2i", 0.0232, 0.2653, 0.5106], ["O", "2i", 0.0715, 0.4635, 0.8342], ["O", "2i", 0.0885, 0.9274, 0.3216], ["O", "2i", 0.1109, 0.1782, 0.2399], ["O", "2i", 0.2064, 0.1487, 0.9226], ["O", "2i", 0.2241, 0.7999, 0.7535], ["O", "2i", 0.2433, 0.8824, 0.0739], ["O", "2i", 0.2601, 0.6878, 0.3786], ["O", "2i", 0.2599, 0.0712, 0.6389], ["O", "2i", 0.4051, 0.3139, 0.5244], ["O", "2i", 0.4431, 0.0041, 0.3731], ["O", "2i", 0.4477, 0.6174, 0.1629], ["O", "2i", 0.4582, 0.2594, 0.2309]], "relaxed_in": "r²SCAN", "starting_structure": "a calculated one from the Materials Project"}, "ground_state": {"method": "r²SCAN", "program": "dft", "energy_above_hull_meV_per_atom": 0, "band_gap_eV": 1.8, "magnetic_order": "none"}, "notes_on_the_results": {"notes": ["The gap with spin–orbit coupling is HSE06's, less the 0.03 eV that the coupling takes from the gap in r²SCAN on this structure."]}, "run_times": {"this_property": ["HSE06 single point with band energies (40 atoms, 18 k-points, bands at 9 k-points): 53 s on 32 vCPUs (AMD EPYC).", "r²SCAN+SOC single point with band energies (40 atoms, 18 k-points, with a search for the band edges over many further k-points): 50 s on 16 vCPUs (AMD EPYC).", "Together these used 42 vCPU-minutes.", "Of these, the runs added for a study of the band edges with spin–orbit coupling (methods run: r²SCAN+SOC) used 13 vCPU-minutes.", "A calculation may also rest on runs that weren't added for it."]}}